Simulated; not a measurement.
{"material": "amorphous B₀.₉Mg₀.₁O₁.₄₅ on GaN", "family": "amorphous insulators on GaN and silicon carbide", "design": {"channel": "GaN", "host": "B", "guest": "Mg", "share": 0.1, "nitrogen": 0}, "what": "one cell of amorphous B₀.₉Mg₀.₁O₁.₄₅", "formula": "Mg5B48O77", "method": "Quenched from the melt with the learned potential PET-MAD, which also gave the vibrations, and relaxed with its cell in r²SCAN (our DFT code). The gap with vibrations is from one snapshot, so its difference from the gap at rest is noisy. A gap is at Γ. It passes over one filled level for every 20 anions, and up to as many empty ones that are spread over fewer than ten atoms. The optical permittivity is from r²SCAN in VASP.", "check_against_measurements": {"summary": "Barriers for holes were compared with 18 photoemission values from three groups, mostly of simple oxides on GaN. A change of insulator within one group's values was 0.63 eV off, against 1.03 eV for predicting no change, but among the metal oxides alone it was hardly better than predicting no change. Barriers for electrons failed the same check (1.6 eV off, no better than no change), and oxynitrides, the interface's own dipole and the other properties are unchecked.", "properties": {"barrier for holes": {"bar": "missed, with an error in a change of 0.63 eV, where 0.5 was allowed and predicting no change gives 1.03", "least_change_taken_as_resolved": "0.65 eV"}}, "failed": {"barrier for electrons": "an error in a change of 1.63 eV, against a bar of 0.50 and 1.60 for predicting no change"}}, "known_limit": "Against 12 measured cases on GaN and SiC, ten of this method's conduction edges were within about 0.8 eV, as often high as low. MgO's was about 3 eV too low, and that of an oxide of Al and Ti 1.5 eV too high. So a change in the barrier for electrons between insulators was no better than predicting none.", "caveats": ["By our own rule, a cell is partly crystallised if its cations' strongest Bragg peak is over half a perfect crystal's. Glassy ones have 0.15 to 0.4 of it, and some lie between.", "The hybrid's gaps of these glasses can miss those of real films by about 2 eV either way. Silica's is 9.9 eV against a measured 8.9 (Afanas'ev and Stesmans, 2000), and MgO's barriers on GaN are 2.3 eV for holes and 0.1 for electrons, against a measured 1.2 and 2.8 (Supardan and colleagues, 2019)."], "quench_ps": 14.4, "partly_crystallised": false, "density_g_cm3": 1.539, "optical_permittivity_zz": 1.943, "gap_ev": {"r2scan": 5.683, "hse06": 6.63, "dielectric_dependent_pbe0": 9.91, "dielectric_dependent_pbe0_with_vibrations": 9.061}, "cations": {"B": {"anions_around": 3.021, "median_bond_angstrom": 1.367}, "Mg": {"anions_around": 4.6, "median_bond_angstrom": 2.012}}, "largest_force_left_ev_angstrom": 0.071, "structure_from_learned_potential": {"lattice_angstrom": [[12.399, 0.0, 0.0], [0.0, 12.399, 0.0], [0.0, 0.0, 12.399]], "sites_fractional": [["B", 0.1848, 0.1277, 0.9413], ["B", 0.6706, 0.5191, 0.9306], ["B", 0.8839, 0.9732, 0.3445], ["O", 0.5913, 0.609, 0.4346], ["O", 0.6362, 0.1381, 0.3419], ["B", 0.3648, 0.7424, 0.2757], ["B", 0.9239, 0.3743, 0.2085], ["B", 0.5399, 0.0166, 0.7116], ["O", 0.5271, 0.29, 0.8082], ["O", 0.6291, 0.9713, 0.7893], ["O", 0.5798, 0.3455, 0.5562], ["B", 0.1639, 0.4338, 0.3438], ["O", 0.4324, 0.2556, 0.4498], ["O", 0.1331, 0.5146, 0.2668], ["O", 0.841, 0.1711, 0.8001], ["O", 0.6821, 0.4948, 0.6158], ["O", 0.7475, 0.708, 0.3591], ["B", 0.0275, 0.9081, 0.2159], ["B", 0.5515, 0.5436, 0.3464], ["O", 0.93, 0.6638, 0.3282], ["B", 0.1347, 0.46, 0.6511], ["O", 0.5309, 0.974, 0.6079], ["O", 0.9521, 0.9763, 0.2581], ["O", 0.1262, 0.607, 0.1066], ["O", 0.0202, 0.7969, 0.2317], ["B", 0.9292, 0.1195, 0.7634], ["O", 0.4127, 0.8383, 0.3028], ["O", 0.9282, 0.458, 0.13], ["O", 0.2409, 0.2168, 0.9778], ["B", 0.023, 0.3911, 0.5005], ["O", 0.1246, 0.4836, 0.7589], ["O", 0.3955, 0.8255, 0.0308], ["O", 0.2018, 0.2076, 0.681], ["B", 0.3267, 0.4061, 0.087], ["O", 0.6005, 0.4451, 0.8843], ["O", 0.6622, 0.5425, 0.0329], ["B", 0.4935, 0.2138, 0.7362], ["O", 0.8811, 0.7618, 0.5526], ["O", 0.8873, 0.6972, 0.8434], ["B", 0.8517, 0.404, 0.406], ["B", 0.2967, 0.2397, 0.7276], ["O", 0.2019, 0.6687, 0.5267], ["B", 0.6099, 0.1742, 0.2426], ["B", 0.9472, 0.9249, 0.71], ["O", 0.2946, 0.3073, 0.8148], ["O", 0.5407, 0.9218, 0.9576], ["O", 0.9257, 0.9408, 0.6012], ["B", 0.4558, 0.8516, 0.4049], ["B", 0.0112, 0.7401, 0.326], ["B", 0.8839, 0.4608, 0.0237], ["O", 0.8411, 0.3835, 0.9695], ["B", 0.4828, 0.2744, 0.1352], ["Mg", 0.661, 0.6638, 0.1203], ["B", 0.911, 0.657, 0.5488], ["O", 0.9358, 0.0088, 0.7777], ["B", 0.1105, 0.5739, 0.8179], ["O", 0.8978, 0.8924, 0.4183], ["O", 0.1691, 0.0441, 0.0099], ["B", 0.5496, 0.3984, 0.8029], ["O", 0.373, 0.5985, 0.532], ["O", 0.3594, 0.6611, 0.3515], ["O", 0.1471, 0.1178, 0.8399], ["O", 0.5323, 0.2453, 0.0436], ["Mg", 0.397, 0.3445, 0.3207], ["O", 0.2563, 0.7042, 0.999], ["B", 0.1205, 0.1678, 0.745], ["O", 0.3943, 0.2086, 0.6875], ["B", 0.6313, 0.1891, 0.0482], ["B", 0.5741, 0.9791, 0.5099], ["O", 0.5217, 0.9368, 0.4209], ["B", 0.5077, 0.8395, 0.0269], ["B", 0.0051, 0.1992, 0.1239], ["O", 0.5233, 0.4506, 0.707], ["O", 0.1058, 0.942, 0.1498], ["O", 0.7482, 0.5693, 0.8631], ["Mg", 0.9596, 0.6192, 0.1358], ["O", 0.5681, 0.1355, 0.7139], ["O", 0.9594, 0.1822, 0.03], ["O", 0.2541, 0.3823, 0.3428], ["O", 0.3954, 0.3426, 0.1487], ["B", 0.7608, 0.51, 0.5412], ["O", 0.2284, 0.491, 0.5999], ["O", 0.8385, 0.5799, 0.5713], ["O", 0.0803, 0.4215, 0.4147], ["O", 0.2756, 0.4885, 0.1375], ["O", 0.3189, 0.722, 0.1782], ["B", 0.5023, 0.3014, 0.5032], ["B", 0.391, 0.6793, 0.4572], ["O", 0.0151, 0.1726, 0.7155], ["O", 0.7622, 0.4587, 0.4428], ["B", 0.8275, 0.6864, 0.2841], ["B", 0.1779, 0.6305, 0.0063], ["B", 0.3265, 0.7541, 0.0721], ["O", 0.455, 0.989, 0.7889], ["O", 0.14, 0.571, 0.9239], ["O", 0.9002, 0.5691, 0.9852], ["B", 0.1827, 0.5347, 0.1734], ["B", 0.6539, 0.6536, 0.355], ["O", 0.0889, 0.1346, 0.1619], ["O", 0.8648, 0.402, 0.2974], ["O", 0.3147, 0.391, 0.9801], ["O", 0.4368, 0.7759, 0.4839], ["O", 0.9737, 0.28, 0.1978], ["O", 0.0865, 0.7482, 0.4043], ["O", 0.5162, 0.2374, 0.2352], ["O", 0.0172, 0.6267, 0.539], ["Mg", 0.6952, 0.1138, 0.8157], ["B", 0.5364, 0.953, 0.855], ["B", 0.1205, 0.0446, 0.1077], ["O", 0.6748, 0.0233, 0.4878], ["O", 0.5001, 0.4553, 0.3421], ["B", 0.1001, 0.6802, 0.4914], ["O", 0.9176, 0.3603, 0.4834], ["O", 0.5764, 0.7808, 0.0811], ["B", 0.5927, 0.436, 0.6248], ["O", 0.8149, 0.6801, 0.178], ["B", 0.9017, 0.8657, 0.5254], ["B", 0.8432, 0.6097, 0.8949], ["B", 0.2826, 0.3026, 0.9226], ["B", 0.7058, 0.0671, 0.3917], ["O", 0.985, 0.829, 0.7462], ["O", 0.0572, 0.3985, 0.6051], ["O", 0.6654, 0.1545, 0.1501], ["O", 0.0656, 0.6647, 0.7755], ["O", 0.8041, 0.0481, 0.3463], ["B", 0.2669, 0.5829, 0.5559], ["O", 0.6921, 0.1731, 0.9616], ["B", 0.9783, 0.7301, 0.7913], ["O", 0.606, 0.6091, 0.2628], ["Mg", 0.8426, 0.2332, 0.9485]]}, "structure_after_r2scan": {"lattice_angstrom": [[12.586, -0.135, -0.185], [-0.135, 13.432, -0.087], [-0.185, -0.087, 11.955]], "sites_fractional": [["B", 0.212, 0.1365, 0.01], ["B", 0.6349, 0.4535, 0.9213], ["B", 0.8408, 0.0143, 0.372], ["O", 0.6393, 0.637, 0.4275], ["O", 0.5921, 0.1462, 0.3532], ["B", 0.3934, 0.7294, 0.2506], ["B", 0.9294, 0.3923, 0.1914], ["B", 0.532, 0.9796, 0.7209], ["O", 0.5127, 0.26, 0.7404], ["O", 0.6346, 0.9416, 0.7858], ["O", 0.6235, 0.4663, 0.5656], ["B", 0.2175, 0.4426, 0.3535], ["O", 0.4981, 0.3363, 0.4931], ["O", 0.1672, 0.5055, 0.2746], ["O", 0.8303, 0.1203, 0.8286], ["O", 0.7958, 0.473, 0.641], ["O", 0.7813, 0.7026, 0.3056], ["B", 0.9952, 0.9681, 0.2629], ["B", 0.5911, 0.5582, 0.3644], ["O", 0.9504, 0.6976, 0.2213], ["B", 0.1324, 0.5504, 0.6765], ["O", 0.5157, 0.9478, 0.6089], ["O", 0.9336, 0.0334, 0.3179], ["O", 0.1314, 0.5919, 0.1123], ["O", 0.9612, 0.87, 0.2486], ["B", 0.917, 0.0679, 0.8053], ["O", 0.4335, 0.8227, 0.277], ["O", 0.9361, 0.4423, 0.0883], ["O", 0.2923, 0.2062, 0.0045], ["B", 0.0878, 0.4564, 0.5044], ["O", 0.1092, 0.5667, 0.7878], ["O", 0.4075, 0.7667, 0.9814], ["O", 0.1912, 0.135, 0.7397], ["B", 0.3368, 0.4132, 0.0751], ["O", 0.5713, 0.3828, 0.8651], ["O", 0.631, 0.4695, 0.03], ["B", 0.4785, 0.1659, 0.7239], ["O", 0.903, 0.7892, 0.5101], ["O", 0.8052, 0.654, 0.828], ["B", 0.9145, 0.456, 0.3895], ["B", 0.2881, 0.1813, 0.7536], ["O", 0.2034, 0.6894, 0.4636], ["B", 0.5824, 0.1827, 0.2495], ["B", 0.8764, 0.9005, 0.7259], ["O", 0.2984, 0.2675, 0.8177], ["O", 0.5757, 0.8329, 0.9335], ["O", 0.868, 0.9348, 0.6179], ["B", 0.4646, 0.8455, 0.3867], ["B", 0.9993, 0.7807, 0.2747], ["B", 0.8734, 0.4258, 0.9869], ["O", 0.8265, 0.345, 0.9523], ["B", 0.4866, 0.2976, 0.1301], ["Mg", 0.6511, 0.5971, 0.0945], ["B", 0.9258, 0.6929, 0.5245], ["O", 0.9109, 0.9642, 0.8079], ["B", 0.0495, 0.6363, 0.835], ["O", 0.8253, 0.9268, 0.426], ["O", 0.2066, 0.0798, 0.1035], ["B", 0.5865, 0.3316, 0.7693], ["O", 0.3643, 0.6254, 0.5228], ["O", 0.3982, 0.6552, 0.3304], ["O", 0.1338, 0.1237, 0.929], ["O", 0.5236, 0.2511, 0.0395], ["Mg", 0.4308, 0.3507, 0.3467], ["O", 0.2387, 0.6925, 0.9858], ["B", 0.1129, 0.1245, 0.8158], ["O", 0.373, 0.1418, 0.7031], ["B", 0.6065, 0.1835, 0.0494], ["B", 0.5556, 0.9734, 0.5111], ["O", 0.5172, 0.9323, 0.4099], ["B", 0.5185, 0.767, 0.9988], ["B", 0.9746, 0.2069, 0.1541], ["O", 0.6741, 0.3489, 0.7049], ["O", 0.0872, 0.9949, 0.2149], ["O", 0.6961, 0.5155, 0.8526], ["Mg", 0.9531, 0.5924, 0.0726], ["O", 0.5493, 0.09, 0.7339], ["O", 0.9111, 0.1616, 0.0804], ["O", 0.2878, 0.3774, 0.3283], ["O", 0.4201, 0.3759, 0.1379], ["B", 0.8321, 0.5327, 0.5585], ["O", 0.217, 0.6018, 0.6386], ["O", 0.8603, 0.6299, 0.581], ["O", 0.1866, 0.4616, 0.4638], ["O", 0.2833, 0.4916, 0.1167], ["O", 0.3376, 0.7062, 0.1548], ["B", 0.5498, 0.4206, 0.495], ["B", 0.4028, 0.6862, 0.4413], ["O", 0.0113, 0.1125, 0.778], ["O", 0.8367, 0.4986, 0.4496], ["B", 0.8405, 0.6799, 0.2122], ["B", 0.1513, 0.6442, 0.0165], ["B", 0.333, 0.7232, 0.0425], ["O", 0.4632, 0.9306, 0.8006], ["O", 0.0566, 0.6491, 0.9523], ["O", 0.8744, 0.5202, 0.9327], ["B", 0.1993, 0.5272, 0.1713], ["B", 0.6946, 0.6495, 0.3301], ["O", 0.0731, 0.172, 0.1883], ["O", 0.8967, 0.4541, 0.2757], ["O", 0.3097, 0.3777, 0.9711], ["O", 0.4424, 0.7785, 0.4692], ["O", 0.9514, 0.298, 0.208], ["O", 0.0837, 0.7686, 0.3461], ["O", 0.5153, 0.2648, 0.2381], ["O", 0.0194, 0.6567, 0.4851], ["Mg", 0.6826, 0.0777, 0.8275], ["B", 0.5542, 0.8942, 0.8484], ["B", 0.1195, 0.0833, 0.1692], ["O", 0.6389, 0.0406, 0.5013], ["O", 0.5324, 0.4791, 0.3906], ["B", 0.1012, 0.7043, 0.4317], ["O", 0.0055, 0.4212, 0.4363], ["O", 0.5651, 0.7066, 0.0698], ["B", 0.6967, 0.4278, 0.6398], ["O", 0.8061, 0.6339, 0.119], ["B", 0.8638, 0.8824, 0.5196], ["B", 0.7916, 0.5603, 0.8679], ["B", 0.3016, 0.2827, 0.9291], ["B", 0.6658, 0.0875, 0.4058], ["O", 0.8444, 0.8062, 0.7488], ["O", 0.0714, 0.4835, 0.6145], ["O", 0.6281, 0.1468, 0.1565], ["O", 0.9833, 0.6949, 0.7763], ["O", 0.7652, 0.085, 0.3637], ["B", 0.2587, 0.6337, 0.5419], ["O", 0.6653, 0.1578, 0.9635], ["B", 0.8775, 0.7178, 0.7855], ["O", 0.6379, 0.5784, 0.2602], ["Mg", 0.8201, 0.2047, 0.9649]]}, "run_times": ["r²SCAN and HSE06 on the channel's crystal in our DFT code (4 atoms): 11 s on 16 vCPUs (Intel Xeon).", "melt, quench and vibrations of the glass with PET-MAD, 6 runs (130 atoms): 1,581 to 2,892 s each on 4 vCPUs (AMD EPYC, Intel Xeon).", "r²SCAN relaxation of the glass in our DFT code, 6 runs (130 atoms): 589 to 1,254 s each on 16 vCPUs (Intel Xeon).", "levels of the glass in our DFT code, once with HSE06 and twice with dielectric-dependent PBE0, 6 runs (130 atoms): 321 to 657 s each on 16 vCPUs (Intel Xeon).", "melt and quench of the insulator on the channel with PET-MAD, 10 runs (319 atoms): 983 to 3,381 s each on 16 vCPUs (AMD EPYC, Intel Xeon).", "r²SCAN relaxation of the stack in our DFT code, 10 runs (409 atoms): 457 to 1,528 s each on 16 vCPUs (Intel Xeon)."]}